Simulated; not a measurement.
{"property": "hyperfine couplings of a paramagnetic defect, as ESR and ENDOR would see them", "host": "crystalline InGaZnO₄, with Ga and Zn ordered in rows", "formula": "InGaZnO4", "defect": "N on a site of O next to a vacancy of In", "symbol": "N_O–v_In", "charge": 0, "spin_S": "1", "method": "Every coupling is calculated by DFT, and not measured, in the plane-wave PAW program VASP 6.6.1 (a patched build), with the tensors as in Szász, Hornos, Marsman and Gali (Phys. Rev. B 88, 075202). Each is under its method's name: the screened hybrid HSE06; DD-PBE0, an unscreened hybrid with a share of 1/ε∞ = 0.247 of exact exchange (with ε∞ from r²SCAN in our DFT code); the meta-GGA r²SCAN; or the GGA PBEsol. With less exact exchange a trapped carrier tends to spread further. The cell has 168 sites, on r²SCAN's lattice from our DFT code, with the Γ point alone, a cutoff of 405 eV and the PAW files Ga_d_GW, In_d, N, O and Zn_GW. The starting structure and the spin came from an earlier search over sites, shapes and spins, in r²SCAN and HSE06 in our DFT code. HSE06 relaxed it at that spin, aiming at forces under 0.05 eV/Å. Each method was then made self-consistent at that one structure and spin, from HSE06's orbitals. The contact term includes VASP's perturbative term for the core's polarisation at N and O, which VASP finds with a GGA's potential in every method. It leaves out the frozen core's polarisation at Ga, In and Zn. The calculation is scalar-relativistic, with no spin–orbit coupling, and so has no g shift and no orbital term. It has no vibrations either. Nuclear spins, moments and abundances are from EasySpin's table, after Stone (IAEA INDC(NDS)-0658 and 0650). For Zn the quadrupole moment is from Stone's later table (INDC(NDS)-0833).", "lab_check": "For nuclei other than transition-metal guests' own, the method passed its check against 73 measured couplings of 45 centres: HSE06's median error in a coupling's size was 7%, with 65 within 30%. DD-PBE0's was 7%, r²SCAN's 10% and PBEsol's 19%. HSE06's median error in 16 measured quadrupole couplings' sizes was 8%, and 58 of 71 centres had the point group of their source's model. Signs weren't checked, and many of the measured values were read from abstracts or from others' tables. Another 8 measured centres have no finished calculation.", "known_error": "In tests in HSE06 on a few centres, the largest coupling of the atom with the most spin changed by up to 7% in a cell twice as large (5 centres, in SiC, AlN, Si₃N₄ and HfO₂), by up to 3% with a higher cutoff and finer grids (9 centres), and by under 1% when relaxed further (10). In the first two of those tests, weaker couplings changed by up to 11% and 6%. All of those were at the Γ point. For five more centres in smaller cells of InGaZnO₄, In₂O₃ and ZnO, three of them at a mean-value point, the higher cutoff and finer grids changed none by over 4%. In narrower gaps the spin reaches further, and the errors are larger: for Se⁺ in Si, in PBEsol, 512 sites on a mesh changed the nearest Si's coupling by about 20%, and a weaker one by over a factor of two. Each PAW file was tested on a few small radicals or free ions, against all-electron X2C in PySCF in the same functional, with the coupling's operator by our own code. Each isotope below has VASP's error in a for the worst test with s-like spin, and for the worst with pure p or d spin, whose a comes from polarisation alone, where there was such a test. Those errors are percentages of the all-electron HSE06 value, and a positive one lies on the side away from zero. With p or d spin, much of r²SCAN's and PBEsol's difference from HSE06 in a is this error in the core's treatment, so b and the atoms' spins compare the functionals more fairly. The field gradients weren't tested in that way. Quadrupole couplings of B, Zn, Ga, Ge and In may be somewhat off. Searching 61 defects again, with three times the random moves, found a lower state at 7 of their 183 stable charges (4%).", "definitions": "Couplings are for H = S·A·I, with the state's whole spin S, and include the sign of the isotope's magnetic moment. The isotropic part a is the contact term. The axial part b is half of the dipolar principal value of largest size, so an axial tensor has a + 2b along its axis and a − b across it. At g = 2, 28.0 MHz splits a line by 1 mT. Vzz is the electric field gradient's principal value of largest size, and η is |Vxx − Vyy|/|Vzz|. In the methods other than HSE06, b and Vzz are from the principal values whose axes lie nearest to HSE06's. An atom's spin is the net spin, in electrons, of all the space that is nearer to it than to any other atom, so a vacancy's is shared among its neighbours. The parts by angular momentum are those within its PAW sphere, which misses much of a diffuse orbital and can take in some of a neighbour's. Places are in Å from the defect's middle. They and the axes are in the Cartesian frame of the primitive cell below. A small v is a vacancy.", "notes": ["A list of an atom's neighbours stops at twelve, so more can lie within its range of lengths."], "structure_in_HSE06": {"in_words": "One O lies between the sites, with 1 N at 1.23 Å, 6 O at 2.64 to 3.26 Å, 1 Zn at 2.80 Å, 3 In at 2.92 to 3.27 Å and 1 Ga at 3.20 Å. One N lies on a 4-fold site of O, with 1 O at 1.23 Å, 1 Zn at 2.13 Å and 2 In at 2.36 to 2.45 Å. A 6-fold site of In is empty, 1.02 Å from the O and 1.96 Å from the N. A 4-fold site of O is empty, 1.92 Å from the O and 3.01 Å from the N. The two empty sites are 2.21 Å apart. Those two atoms are 1.23 Å apart. A host's atom between the sites, with an empty site beside it, has sometimes just swung aside, with its bonds whole.", "atoms_as_element_x_y_z_spin": ["O 0.23 -0.03 0.05 0.86", "N 1.38 0.32 0.32 0.86", "Zn 1.68 0.33 2.43 0.05", "O -1.79 -1.61 -1.72 0.00", "Ga -1.61 0.29 2.66 0.00", "In 1.67 2.34 -0.87 0.04", "O -3.09 -0.53 2.05 0.00", "In -3.40 -0.75 -0.80 0.00", "In -1.56 2.36 -0.97 0.00", "O 1.86 -1.68 -1.95 0.01", "In 3.31 -0.66 -0.83 0.03", "O 0.00 -2.82 0.52 0.00", "O 0.07 1.61 -2.01 0.01", "O -0.04 -0.68 2.63 0.01", "O -1.63 2.11 2.39 0.00", "O -3.17 1.21 -1.66 0.00", "O 3.32 1.29 -1.71 0.03"]}, "spin_on_all_atoms_by_element": {"HSE06": {"Ga": 0.0, "In": 0.08, "N": 0.86, "O": 1.0, "Zn": 0.05}, "DD-PBE0": {"Ga": 0.0, "In": 0.08, "N": 0.86, "O": 1.0, "Zn": 0.05}, "r²SCAN": {"Ga": 0.0, "In": 0.08, "N": 0.85, "O": 1.01, "Zn": 0.06}, "PBEsol": {"Ga": 0.01, "In": 0.1, "N": 0.79, "O": 1.03, "Zn": 0.07}}, "isotopes": {"¹⁷O": {"I": "5/2", "γ/2π_MHz/T": -5.774, "Q_barn": -0.0256, "natural_abundance_percent": 0.038, "tests_on_radicals": {"with s-like spin": {"all_electron_a_in_HSE06_MHz": -275, "VASP's_error_percent": {"HSE06": 3, "r²SCAN": 15, "PBEsol": 6}}, "with pure p spin": {"all_electron_a_in_HSE06_MHz": -58.8, "VASP's_error_percent": {"HSE06": 5, "r²SCAN": 69, "PBEsol": 19}}, "VASP's_error_in_b_in_HSE06_percent": 2}}, "¹⁴N": {"I": "1", "γ/2π_MHz/T": 3.078, "Q_barn": 0.02044, "natural_abundance_percent": 99.632, "tests_on_radicals": {"with s-like spin": {"all_electron_a_in_HSE06_MHz": 127, "VASP's_error_percent": {"HSE06": 2, "r²SCAN": 13, "PBEsol": 5}}, "with pure p spin": {"all_electron_a_in_HSE06_MHz": 26.2, "VASP's_error_percent": {"HSE06": 6, "r²SCAN": 67, "PBEsol": 22}}, "VASP's_error_in_b_in_HSE06_percent": 3}}, "¹¹⁵In": {"I": "9/2", "γ/2π_MHz/T": 9.386, "Q_barn": 0.77, "natural_abundance_percent": 95.71, "tests_on_radicals": {"with s-like spin": {"all_electron_a_in_HSE06_MHz": 3007, "VASP's_error_percent": {"HSE06": -3, "r²SCAN": 0, "PBEsol": 1}}, "with pure p spin": {"all_electron_a_in_HSE06_MHz": -489, "VASP's_error_percent": {"HSE06": -3, "r²SCAN": 2, "PBEsol": -2}}, "VASP's_error_in_b_in_HSE06_percent": 0}}, "⁶⁷Zn": {"I": "5/2", "γ/2π_MHz/T": 2.669, "Q_barn": 0.122, "natural_abundance_percent": 4.1, "tests_on_radicals": {"with s-like spin": {"all_electron_a_in_HSE06_MHz": 577, "VASP's_error_percent": {"HSE06": -2, "r²SCAN": -1, "PBEsol": 0}}, "VASP's_error_in_b_in_HSE06_percent": 3}}, "⁶⁹Ga": {"I": "3/2", "γ/2π_MHz/T": 10.248, "Q_barn": 0.171, "natural_abundance_percent": 60.108, "tests_on_radicals": {"with s-like spin": {"all_electron_a_in_HSE06_MHz": 1783, "VASP's_error_percent": {"HSE06": -1, "r²SCAN": -3, "PBEsol": 0}}, "with pure p spin": {"all_electron_a_in_HSE06_MHz": -310, "VASP's_error_percent": {"HSE06": 22, "r²SCAN": 31, "PBEsol": 5}}, "VASP's_error_in_b_in_HSE06_percent": -2}}}, "about_the_shells": "No symmetry was imposed on the runs. The approximate point group has those of the crystal's operations that keep the nearby atoms within 0.07 Å (0.2 Å in a flexible network, if its bonds match), and the main spins and their couplings within 15%, in HSE06 or on a mesh if one was run. Spins and tensors are averaged over it, since the supercell and its k-point often have less symmetry than the defect. Where they split like nuclei by more than that, the group found is too low. A shell is the nuclei of one element that lie about as far from the defect's middle and whose principal values match within about 5% of the largest, by symmetry or by chance. Its values are their mean, and its place, neighbours and axis are those of one of them. Only the defect's own atoms, those with the most spin and the most strongly coupled are given, and none that lies nearly as close to the defect's image in the next cell. The values are for one frozen structure, whose spin can be gathered on fewer atoms than ESR finds. A real centre that hops or tunnels between like distortions shows their average, and one on another of the host's sites may differ.", "approximate_point_group": "C1", "shells": [{"nucleus": "¹⁷O", "count": 1, "role": "the defect's own", "place_Å": "0.23 -0.03 0.05", "from_the_nearest_atom_with_the_most_spin_Å": 1.23, "neighbours": "1 N at 1.23 Å", "spin_on_each_atom": {"HSE06": 0.856, "DD-PBE0": 0.856, "r²SCAN": 0.834, "PBEsol": 0.794}, "spin_in_its_sphere_in_HSE06": {"s": 0.013, "p": 0.714}, "isotropic_a_MHz": {"HSE06": -35.3, "DD-PBE0": -34.6, "r²SCAN": -51.3, "PBEsol": -13.4}, "core's_part_of_a_in_HSE06_MHz": 65.0, "axial_b_MHz": {"HSE06": 39.7, "DD-PBE0": 39.6, "r²SCAN": 38.7, "PBEsol": 35.3}, "principal_values_in_HSE06_MHz": [-81.8, -68.1, 44.0], "axis_of_b_in_HSE06": "0.95 0.24 0.18", "quadrupole_coupling_eQVzz/h_MHz": {"HSE06": -5.53, "DD-PBE0": -5.53, "r²SCAN": -5.79, "PBEsol": -5.55}, "η_in_HSE06": 0.1}, {"nucleus": "¹⁴N", "count": 1, "role": "the defect's own and the one with the most spin in HSE06", "place_Å": "1.38 0.32 0.32", "neighbours": "1 O at 1.23 Å, 1 Zn at 2.13 Å and 2 In at 2.36 to 2.45 Å", "spin_on_each_atom": {"HSE06": 0.864, "DD-PBE0": 0.864, "r²SCAN": 0.847, "PBEsol": 0.788}, "spin_in_its_sphere_in_HSE06": {"s": 0.017, "p": 0.542}, "isotropic_a_MHz": {"HSE06": 9.84, "DD-PBE0": 9.58, "r²SCAN": 21.2, "PBEsol": 6.25}, "core's_part_of_a_in_HSE06_MHz": -22.4, "axial_b_MHz": {"HSE06": -11.7, "DD-PBE0": -11.7, "r²SCAN": -11.6, "PBEsol": -10.2}, "principal_values_in_HSE06_MHz": [23.9, 19.2, -13.5], "axis_of_b_in_HSE06": "0.95 0.27 0.18", "quadrupole_coupling_eQVzz/h_MHz": {"HSE06": 1.66, "DD-PBE0": 1.67, "r²SCAN": 1.79, "PBEsol": 1.43}, "η_in_HSE06": 0.15}, {"nucleus": "¹¹⁵In", "count": 1, "place_Å": "1.67 2.34 -0.87", "from_the_nearest_atom_with_the_most_spin_Å": 2.36, "neighbours": "5 O at 2.10 to 2.24 Å and 1 N at 2.36 Å", "spin_on_each_atom": {"HSE06": 0.04, "DD-PBE0": 0.04, "r²SCAN": 0.04, "PBEsol": 0.046}, "spin_in_its_sphere_in_HSE06": {"s": 0.012, "p": 0.019, "d": 0.011}, "isotropic_a_MHz": {"HSE06": 151, "DD-PBE0": 149, "r²SCAN": 173, "PBEsol": 219}, "axial_b_MHz": {"HSE06": 13.5, "DD-PBE0": 13.5, "r²SCAN": 13.2, "PBEsol": 14.2}, "principal_values_in_HSE06_MHz": [177, 137, 137], "axis_of_b_in_HSE06": "0.07 0.78 -0.62", "quadrupole_coupling_eQVzz/h_MHz": {"HSE06": 183, "DD-PBE0": 184, "r²SCAN": 173, "PBEsol": 173}, "η_in_HSE06": 0.49}, {"nucleus": "¹¹⁵In", "count": 1, "place_Å": "3.31 -0.66 -0.83", "from_the_nearest_atom_with_the_most_spin_Å": 2.45, "neighbours": "5 O at 2.09 to 2.26 Å and 1 N at 2.45 Å", "spin_on_each_atom": {"HSE06": 0.034, "DD-PBE0": 0.034, "r²SCAN": 0.035, "PBEsol": 0.043}, "spin_in_its_sphere_in_HSE06": {"s": 0.008, "p": 0.014, "d": 0.009}, "isotropic_a_MHz": {"HSE06": 98.9, "DD-PBE0": 97.6, "r²SCAN": 127, "PBEsol": 203}, "axial_b_MHz": {"HSE06": 10.6, "DD-PBE0": 10.7, "r²SCAN": 10.4, "PBEsol": 11.1}, "principal_values_in_HSE06_MHz": [120, 88.6, 87.8], "axis_of_b_in_HSE06": "0.74 -0.37 -0.57", "quadrupole_coupling_eQVzz/h_MHz": {"HSE06": 216, "DD-PBE0": 216, "r²SCAN": 203, "PBEsol": 202}, "η_in_HSE06": 0.47}, {"nucleus": "⁶⁷Zn", "count": 1, "place_Å": "1.68 0.33 2.43", "from_the_nearest_atom_with_the_most_spin_Å": 2.13, "neighbours": "4 O at 1.94 to 2.19 Å and 1 N at 2.13 Å", "spin_on_each_atom": {"HSE06": 0.054, "DD-PBE0": 0.054, "r²SCAN": 0.059, "PBEsol": 0.065}, "spin_in_its_sphere_in_HSE06": {"s": 0.012, "p": 0.019, "d": 0.018}, "isotropic_a_MHz": {"HSE06": 23.8, "DD-PBE0": 23.9, "r²SCAN": 25.6, "PBEsol": 28.6}, "axial_b_MHz": {"HSE06": 2.98, "DD-PBE0": 2.99, "r²SCAN": 3.26, "PBEsol": 3.45}, "principal_values_in_HSE06_MHz": [29.7, 21.0, 20.6], "axis_of_b_in_HSE06": "0.15 0.04 0.99", "quadrupole_coupling_eQVzz/h_MHz": {"HSE06": 9.9, "DD-PBE0": 9.91, "r²SCAN": 9.89, "PBEsol": 9.67}, "η_in_HSE06": 0.16}, {"nucleus": "¹⁷O", "count": 1, "place_Å": "3.32 1.29 -1.71", "from_the_nearest_atom_with_the_most_spin_Å": 2.97, "neighbours": "1 Zn at 2.02 Å and 3 In at 2.13 to 2.17 Å", "spin_on_each_atom": {"HSE06": 0.031, "DD-PBE0": 0.031, "r²SCAN": 0.034, "PBEsol": 0.041}, "spin_in_its_sphere_in_HSE06": {"s": 0.002, "p": 0.026}, "isotropic_a_MHz": {"HSE06": -7.8, "DD-PBE0": -7.79, "r²SCAN": -9.08, "PBEsol": -10.5}, "core's_part_of_a_in_HSE06_MHz": 2.09, "axial_b_MHz": {"HSE06": -1.82, "DD-PBE0": -1.82, "r²SCAN": -1.96, "PBEsol": -2.05}, "principal_values_in_HSE06_MHz": [-11.4, -6.95, -5.0], "axis_of_b_in_HSE06": "0.72 0.28 -0.63", "quadrupole_coupling_eQVzz/h_MHz": {"HSE06": 0.81, "DD-PBE0": 0.81, "r²SCAN": 0.76, "PBEsol": 0.69}, "η_in_HSE06": 0.86}, {"nucleus": "¹⁷O", "count": 1, "place_Å": "1.74 2.27 2.64", "from_the_nearest_atom_with_the_most_spin_Å": 3.06, "neighbours": "2 Ga at 1.87 to 2.19 Å and 2 Zn at 1.95 to 1.97 Å", "spin_on_each_atom": {"HSE06": 0.02, "DD-PBE0": 0.02, "r²SCAN": 0.023, "PBEsol": 0.026}, "spin_in_its_sphere_in_HSE06": {"s": 0.001, "p": 0.016}, "isotropic_a_MHz": {"HSE06": -5.75, "DD-PBE0": -5.76, "r²SCAN": -6.67, "PBEsol": -4.89}, "core's_part_of_a_in_HSE06_MHz": 1.26, "axial_b_MHz": {"HSE06": -1.74, "DD-PBE0": -1.75, "r²SCAN": -2.04, "PBEsol": -2.22}, "principal_values_in_HSE06_MHz": [-9.24, -4.06, -3.96], "axis_of_b_in_HSE06": "0.10 0.75 0.65", "quadrupole_coupling_eQVzz/h_MHz": {"HSE06": 2.6, "DD-PBE0": 2.61, "r²SCAN": 2.53, "PBEsol": 2.5}, "η_in_HSE06": 0.94}, {"nucleus": "⁶⁹Ga", "count": 1, "place_Å": "0.05 1.34 -3.85", "from_the_nearest_atom_with_the_most_spin_Å": 4.49, "neighbours": "5 O at 1.86 to 2.09 Å", "spin_on_each_atom": {"HSE06": 0.0, "DD-PBE0": 0.0, "r²SCAN": 0.0, "PBEsol": 0.0}, "isotropic_a_MHz": {"HSE06": -2.13, "DD-PBE0": -2.12, "r²SCAN": -2.38, "PBEsol": -0.24}, "axial_b_MHz": {"HSE06": 0.18, "DD-PBE0": 0.18, "r²SCAN": 0.17, "PBEsol": 0.16}, "principal_values_in_HSE06_MHz": [-2.41, -2.2, -1.77], "axis_of_b_in_HSE06": "0.19 -0.47 0.86", "quadrupole_coupling_eQVzz/h_MHz": {"HSE06": -17.4, "DD-PBE0": -17.5, "r²SCAN": -17.1, "PBEsol": -17.5}, "η_in_HSE06": 0.22}], "zero_field_splitting": {"about": "It's for H = D(Sz² − S(S+1)/3) + E(Sx² − Sy²), and has only the electrons' magnetic dipole interaction, in one spin-polarised determinant. That leaves out spin–orbit coupling, which matters beside heavier atoms, or where two spins share one atom or a diatomic. It isn't corrected for spin contamination, which can change it by tens of per cent. A D or an E under about 150 MHz can be wholly the supercell's, and where E is near D/3, D's sign means little. Unless symmetry makes it zero, a small E beside a large D is rough, and is given only as a bound. It missed its check against 8 measured centres in diamond, SiC and h-BN: HSE06's median error in D's size was 42%, with 6 too large, and PBEsol's was 23%.", "D_MHz": {"HSE06": 34153, "DD-PBE0": 34114, "r²SCAN": 33204, "PBEsol": 26511}, "size_of_E_MHz": {"HSE06": "under 360", "DD-PBE0": "under 350", "r²SCAN": "under 350", "PBEsol": "under 300"}, "axis_in_HSE06": "0.95 0.25 0.19"}, "agreement_between_methods": {"about": "Each is against HSE06. The overlap is 1 − Σ|s − s′|/Σ(|s| + |s′|) over all atoms, and is 1 where their spins are the same. The counts and the mean are over the shells above that have a principal value of 5 MHz or more in HSE06, and the mean is of the changes' sizes, in the principal value whose axis lies nearest to that of HSE06's largest. DD-PBE0 has nearly HSE06's share of exact exchange in this host, so their agreement is little test.", "DD-PBE0": {"overlap_of_the_atoms'_spins": 1.0, "shells_with_the_same_sign_of_a": "7 of 7", "same_strongest_shell": true, "mean_change_in_the_largest_principal_value_percent": 1}, "r²SCAN": {"overlap_of_the_atoms'_spins": 0.98, "shells_with_the_same_sign_of_a": "7 of 7", "same_strongest_shell": true, "mean_change_in_the_largest_principal_value_percent": 20}, "PBEsol": {"overlap_of_the_atoms'_spins": 0.93, "shells_with_the_same_sign_of_a": "7 of 7", "same_strongest_shell": true, "mean_change_in_the_largest_principal_value_percent": 33}}, "host_crystal": {"space_group": "P2/m", "primitive_cell_Å": ["6.6346 0.0248 0.0275", "-1.6479 2.8543 0.0000", "1.6985 0.9806 8.6074"], "supercell_matrix": [[-2, -3, 1], [0, 3, -1], [-1, -3, -1]], "nearest_image_Å": 13.2}, "run_times": ["a rough start in PBEsol or PBEsol+U, an HSE06 relaxation, and the couplings in HSE06 and then in the three other methods, in VASP (167 atoms): 8,097 s on 32 vCPUs (Intel Xeon)."]}